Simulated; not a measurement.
{"formula": "Ni3Pd3Se8", "space_group": "R-3m", "property": "band gap", "method": {"name": "HSE06, without phonons or spin–orbit coupling", "program": "dft", "known_error": "In our tests HSE06 left no gap in two magnets that are measured to have one of about 1 eV or more."}, "notes": ["The calculation keeps the crystal's symmetry, so it could miss a gap that needs orbitals or charges to order, or atoms to pair.", "The remaining notes are on the crystal's structure and ground state.", "Without a U, r²SCAN can turn an insulating sulfide or selenide with moments into a metal, as r²SCAN did GaV₄S₈ in our tests, though most such metals had no gap in HSE06 either.", "r²SCAN can give a metal moments that are too large, or that the real one lacks, and can choose the wrong order."], "caution": "Some of these results are doubtful; see the notes after them.", "values": {"band_gap_eV": 0.0, "sizes_of_the_largest_moments_within_atomic_spheres_μB": {"Ni": 1.33, "Pd": 0.22}}, "structure": {"cell": {"a": 7.255, "c": 17.665}, "sites": [["Ni", "3a", 0, 0, 0], ["Ni", "6c", 0, 0, 0.376], ["Pd", "9d", 0.5, 0, 0.5], ["Se", "6c", 0, 0, 0.2462], ["Se", "18h", 0.1578, 0.8422, 0.0818]], "relaxed_in": "r²SCAN", "starting_structure": "a calculated one from the Alexandria database"}, "ground_state": {"method": "r²SCAN", "program": "dft", "energy_above_hull_meV_per_atom": 32, "band_gap_eV": 0.0, "magnetic_order": "ferrimagnetic", "kind_of_order_is_decided_in_this_method": false}, "notes_on_the_results": {"notes": ["Neither spin has a gap at the Fermi level in HSE06.", "The moments change markedly in HSE06: one on Ni is 1.15 μB, against 0.27 μB in r²SCAN.", "The remaining notes are on the crystal's structure and ground state.", "The magnetic order is undecided, since the lowest states are too close to rank with confidence."]}, "run_times": {"this_property": ["HSE06 single point with band energies (14 atoms, 4×4×4 k-mesh, bands at 5 k-points, spin-polarised): 19 min on 16 vCPUs (AMD EPYC).", "HSE06 single point with band energies (14 atoms, 4×4×4 k-mesh, bands at 5 k-points, spin-polarised): 9.4 min on 32 vCPUs (AMD EPYC).", "PBEsol+U single point, 6 runs (14 atoms, 2×2×2 k-mesh, spin-polarised): 7 to 15 s each on 4 vCPUs (AMD EPYC), summing to 75 s.", "PBEsol+U search for the lowest filling of the orbitals (14 atoms, 2×2×2 k-mesh, spin-polarised, light settings): 78 s on 4 vCPUs (AMD EPYC).", "Together these used 10 vCPU-hours."]}}